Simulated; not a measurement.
{"conductor": "Rh (fcc)", "fault": "intrinsic stacking fault on (1 1 1), with the vector 1/6[1 1 -2]", "series": ["Planar faults in Rh (fcc)", "The intrinsic stacking fault on (1 1 1), with the vector 1/6[1 1 -2], in fcc conductors"], "method_of_the_energies": "Plane-wave PAW DFT in our DFT code, at 0 K, without vibrations or spin–orbit coupling. The periodic cell has 18 atoms, and two faults about 20 Å apart, which an inversion makes alike. r²SCAN relaxed its atoms (to 0.015 eV/Å, on a coarser mesh, and without the program's test for saddles) and its third vector. The energies are single points on a mesh of 1,852 k-points in the whole zone, in 2 layers along the normal, with a Gaussian smearing of 0.15 eV extrapolated to none, and with the search for lower electronic states on. Those in PBEsol and RPBE are on r²SCAN's structures, scaled evenly to each method's own bulk volume. The plane waves fade out smoothly around 450 eV in r²SCAN, 450 eV in PBEsol and 450 eV in RPBE. The fault's energy is the excess over the perfect crystal, on the same k-points in the plane, so that much of their error cancels.", "method_of_the_resistance": "Landauer transmission at zero bias between two semi-infinite perfect crystals, from plane-wave PAW DFT in our DFT code, in r²SCAN, PBEsol and LAK (the meta-GGA of Lebeda, Aschebrock and Kümmel), all on one structure. The junction's potential comes from a slab of 24 atoms, with about 15 Å or more of each crystal, k-points that span 38 Å or more, a Gaussian smearing of 0.1 eV and no search for lower electronic states. The program then solved that slab again with Fermi–Dirac occupations at 300 K, on k-points that it chose for an error of 2% in the resistance (900 inequivalent ones in r²SCAN, where the table of runs counts the first run's). Each crystal's potential comes from a bulk run of its own. The plane waves fade out smoothly around 450 eV in r²SCAN, 360 eV in PBEsol and 570 eV in LAK. The conductance per area, G, is averaged over the electrons' energies at 300 K, with the atoms at rest, and is summed over 2,515 inequivalent k-points in r²SCAN, which the program refined. With G₁ and G₂ the perfect crystals' ballistic conductances, the specific resistance is 1/G − (1/G₁ + 1/G₂)/2, a formula that takes the arriving electrons' directions to be randomised. 1 fΩ m² is 10⁻¹⁵ Ω m². The junction is one fault of the periodic cell, cut midway to the next on each side, and not relaxed again.", "structure_found_by": "The crystal above a plane was moved by the vector. r²SCAN relaxed that from a shaken start, in its smallest repeat. So it's the sharp fault, with no search for a wider or rebuilt one.", "tests": "For four faults in Cu, Ru and NiAl, a cell about 1.5 times as long, on finer meshes, changed the energy by under 1% and the resistance by under 3%. On 15 ordered grain boundaries in 11 conductors, 25 Å of each crystal in the slab changed the resistance by at most 0.5%. As a second code, SIESTA with TBtrans repeated 21 of our smaller general boundaries and faults in PBEsol, on the same structures and by the same formula. Of those, 9 had guests, and all were drawn at random. Our DFT code's whole resistance differed from SIESTA's by a median 0.9%, and by at most 19%.", "lab_check": "This method missed its lab check. Aluminium's coherent twin resisted 9 times as much as in its one measurement, in each of two programs. Stacking faults in Al and Au differed from uncertain measurements by a factor of 1.5 on average. These energies haven't been compared with measurements.", "geometry": {"r²SCAN_lattice_constants_A": [3.801, 3.801, 3.801], "further_slide_as_it_relaxed_A": 0.0}, "energy_J_m2": {"r²SCAN": 0.253, "PBEsol": 0.228, "RPBE": 0.198}, "resistance": {"r²SCAN": {"specific_resistance_fOhm_m2": 0.101, "conductance_per_fOhm_m2": 1.806, "perfect_crystal's_ballistic_conductance_per_fOhm_m2": 2.21, "percent_of_channels_reflected": 18.3, "program's_estimate_of_the_k_sum's_error_in_the_conductance_percent": 0.7}, "PBEsol": {"specific_resistance_fOhm_m2": 0.103, "conductance_per_fOhm_m2": 1.789, "perfect_crystal's_ballistic_conductance_per_fOhm_m2": 2.19, "percent_of_channels_reflected": 18.5, "program's_estimate_of_the_k_sum's_error_in_the_conductance_percent": 0.8}, "LAK": {"specific_resistance_fOhm_m2": 0.0967, "conductance_per_fOhm_m2": 1.839, "perfect_crystal's_ballistic_conductance_per_fOhm_m2": 2.24, "percent_of_channels_reflected": 17.8, "program's_estimate_of_the_k_sum's_error_in_the_conductance_percent": 0.6}}, "its_range_across_methods_as_percent_of_their_mean": 6.7, "resistivity_that_one_such_fault_across_a_line_every_10_nm_would_add_uOhm_cm": {"r²SCAN": 1.01, "PBEsol": 1.03, "LAK": 0.967}, "copper_by_the_same_methods": {"of": "the same fault", "specific_resistance_fOhm_m2": {"r²SCAN": 0.0536, "PBEsol": 0.0557, "LAK": 0.0543}, "this_one's_over_that": {"r²SCAN": 1.9, "PBEsol": 1.8, "LAK": 1.8}}, "the_fault": {"about": "In r²SCAN, against the perfect crystal with as many atoms. An atom is disturbed if its dozen or so nearest neighbours lie, as a root mean square, over 0.27 Å from their places on either side.", "repeat's_area_A2": 6.2, "excess_volume_A3_per_A2": 0.01, "disturbed_atoms_per_nm2": 32.0, "thickness_of_their_layer_A": 2.2, "change_in_pairs_within_3.24_A_per_nm2": {"Rh–Rh": 0.0}, "shortest_distances_A": {"Rh–Rh": {"here": 2.68, "in_the_bulk": 2.69}}, "roomiest_hole's_distance_to_its_atoms_A": {"here": 1.91, "in_the_bulk": 1.9}}, "structure": {"repeat_in_the_plane_A": [[2.6874, 0.0, 0.0], [1.3437, 2.3274, 0.0]], "lower_crystal": {"fills_the_heights_below_A": -1.097, "vectors_A": [[-1.3437, -2.3274, 0.0], [1.3437, -2.3274, 0.0], [0.0, -1.5516, 2.1943]], "atoms_A": [["Rh", 0.0, 0.0, 0.0]]}, "atoms_between_A": [["Rh", 0.0, 0.0, 0.0], ["Rh", 1.343, 0.776, 2.195], ["Rh", 2.687, 1.552, 4.391], ["Rh", 0.0, 0.0, 6.58], ["Rh", 1.343, 0.776, 8.77], ["Rh", 0.0, 0.0, 10.984], ["Rh", 1.343, 0.775, 13.174], ["Rh", 2.687, 1.551, 15.363], ["Rh", 0.0, -0.001, 17.559], ["Rh", 1.343, 0.775, 19.754]], "upper_crystal": {"fills_the_heights_above_A": 20.851, "vectors_A": [[-1.3437, -2.3274, 0.0], [1.3437, -2.3274, 0.0], [0.0, -1.5516, 2.1943]], "atoms_A": [["Rh", 1.343, 0.775, 19.754]]}}, "run_times": ["r²SCAN relaxation of the bulk, in our DFT code (1 atoms): 8 s on 16 vCPUs (AMD EPYC).", "r²SCAN relaxation of the faulted cell, in our DFT code (18 atoms): 10 s on one H200.", "r²SCAN single points of the grains' perfect crystals, in our DFT code, 2 runs (1 atoms): 6 to 18 s each on one H200.", "r²SCAN single point of the bicrystal, in our DFT code (18 atoms): 26 s on one H200.", "PBEsol relaxation of the bulk, in our DFT code (1 atoms): 6 s on 16 vCPUs (AMD EPYC).", "PBEsol single point of the bicrystal, in our DFT code (18 atoms): 20 s on one H200.", "PBEsol single points of the grains' perfect crystals, in our DFT code (1 atoms): 13 s on one H200.", "RPBE relaxation of the bulk, in our DFT code (1 atoms): 6 s on 16 vCPUs (AMD EPYC).", "RPBE single point of the bicrystal, in our DFT code (18 atoms): 18 s on one H200.", "RPBE single points of the grains' perfect crystals, in our DFT code (1 atoms): 14 s on one H200.", "r²SCAN transmission in our DFT code (24 atoms): 75 s on one H200.", "PBEsol transmission in our DFT code (24 atoms): 56 s on one H100.", "LAK transmission in our DFT code (24 atoms): 86 s on one H200."]}